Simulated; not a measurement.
{"material": "amorphous Hf₅₀Y₃₉Si₁₁ oxynitride with 13% N", "nominal_atomic_percent": {"Hf": 18.55, "N": 8.18, "O": 54.72, "Si": 4.08, "Y": 14.47}, "how_its_cells_were_made": "The learned potential PET-MAD-S 1.6 cooled 6 melts of about 97 atoms (starting temperature 4300 to 4500 K) at 94 to 99 K/ps, with its pressure corrected to DFT's, to 45% of their starting temperature, and then to 300 K in a few ps. VASP, in r²SCAN+rVV10 without spin, then relaxed each glass's atoms and volume at 0 K. Springs kept the hot anions from pairing. So fast a quench leaves more disorder than a real glass has, and the composition may really crystallise or unmix.", "cell": "Number 6 of 6. One cell's values scatter about the glass's.", "atoms_in_the_cell": {"Hf": 18, "N": 8, "O": 53, "Si": 4, "Y": 14}, "structure": {"method": "A learned potential's quench, last relaxed in r²SCAN+rVV10 by our DFT code.", "cubic_cell_side_angstrom": 10.846, "positions_angstrom": {"Hf": [[7.54, 5.89, 9.84], [4.84, 0.83, 10.14], [3.01, 4.48, 9.05], [10.6, 9.26, 6.38], [2.66, 8.96, 4.95], [7.78, 9.05, 9.16], [0.32, 5.2, 0.46], [6.27, 4.65, 7.15], [9.5, 8.57, 1.4], [0.86, 0.07, 2.32], [6.75, 6.66, 2.38], [1.24, 3.67, 3.01], [4.33, 6.25, 4.35], [6.64, 1.87, 4.25], [8.51, 1.25, 6.88], [5.01, 0.6, 6.86], [10.04, 0.38, 9.61], [3.56, 3.46, 5.84]], "N": [[0.83, 7.96, 5.22], [9.48, 0.01, 5.41], [8.56, 2.22, 3.61], [7.43, 4.09, 8.73], [8.8, 1.87, 9.07], [10.63, 3.53, 1.58], [1.87, 5.29, 1.94], [1.14, 4.05, 9.76]], "O": [[2.74, 5.01, 4.71], [3.95, 5.48, 10.49], [9.34, 5.04, 10.28], [0.24, 0.59, 0.46], [6.14, 1.65, 8.45], [3.11, 8.39, 9.27], [2.49, 10.33, 3.44], [2.89, 0.38, 10.25], [6.59, 10.3, 10.2], [2.39, 2.47, 4.49], [3.18, 1.43, 7.11], [1.51, 10.32, 6.2], [7.31, 2.98, 6.05], [5.97, 6.31, 8.38], [9.92, 2.67, 6.5], [9.39, 9.52, 10.48], [0.56, 8.91, 2.05], [6.88, 0.45, 5.98], [2.18, 1.86, 2.01], [0.14, 4.89, 4.31], [4.8, 0.44, 1.23], [7.66, 7.74, 10.82], [0.26, 1.35, 3.83], [5.2, 4.7, 5.35], [7.9, 8.43, 2.66], [4.57, 10.36, 8.5], [0.73, 8.59, 8.26], [10.02, 6.69, 1.62], [7.69, 5.78, 6.18], [2.98, 7.61, 3.38], [2.17, 6.26, 8.23], [8.98, 8.0, 5.98], [9.57, 10.61, 2.61], [4.86, 5.65, 2.47], [10.08, 5.62, 6.96], [7.95, 5.13, 3.17], [4.43, 3.96, 7.68], [5.34, 7.98, 1.46], [6.71, 8.94, 7.42], [6.7, 2.47, 0.04], [1.82, 3.79, 6.98], [0.67, 1.09, 8.51], [4.8, 1.89, 5.22], [3.86, 2.81, 10.23], [5.59, 2.73, 2.78], [3.55, 7.31, 6.0], [4.39, 9.78, 5.88], [1.27, 7.08, 10.58], [8.58, 7.16, 8.44], [6.3, 10.82, 3.55], [6.06, 7.37, 4.25], [6.84, 5.21, 0.77], [9.14, 10.24, 7.98]], "Si": [[8.82, 6.68, 6.91], [7.25, 2.54, 9.34], [9.53, 0.84, 3.88], [1.72, 7.56, 9.11]], "Y": [[1.07, 1.68, 6.1], [7.13, 9.19, 5.08], [3.9, 1.14, 3.16], [0.77, 6.89, 3.18], [1.71, 2.13, 10.76], [1.36, 5.87, 6.18], [5.03, 3.93, 0.97], [4.75, 8.07, 7.73], [6.37, 9.82, 1.52], [2.37, 10.43, 8.38], [10.13, 3.83, 8.48], [8.42, 3.59, 1.64], [3.4, 7.01, 1.1], [8.95, 4.25, 4.95]]}}, "density": {"method": "The volume that VASP's r²SCAN+rVV10 gave after the learned potential's quench.", "known_error": "It was 4% from the measured density (root mean square) in 45 oxide glasses and dense films.", "g_per_cm3": 7.2}, "thermal_conductivity": {"method": "Calculated by the harmonic theory of Allen and Feldman, in r²SCAN+rVV10 without spin, by our plane-wave PAW DFT code. That relaxed the cell's atoms again at its volume, to 0.003 eV/Å, and found its force constants by perturbation theory, at 500 eV and Γ. They were interpolated to 4×4×4 wavevectors, with the long-ranged forces of the Born charges. A mode's diffusivity sums its couplings to the others by the heat flux, and we gave that sum's delta function a Gaussian's standard deviation of 1.1 meV, which is four spacings of the lower half of the modes. The modes have Bose–Einstein statistics, and the structure is frozen at every temperature. Anharmonicity, the long free paths of sound waves, any electrons' heat and a film's interfaces are left out.", "known_error": "It usually reads low, and it failed its check on films. For about 55 bulk oxide glasses at room temperature, it gave a median 0.8 of the measured value, and 0.65 to 1.1 for eight in ten. About a quarter of those were measured as diffusivities, which we multiplied by our own heat capacities. For 19 oxide and nitride films the median was 0.8 too, but that range was 0.5 to 1.6, and it predicted the changes between one laboratory's films no better than assuming none. In–Zn and In–Ga–Zn oxides read 0.45 to 0.75, and no oxide of Hf or Zr could be checked. Other temperatures are nearly unchecked, and the cold values can be much lower still, as Si₃N₄'s was at 100 K.", "at_300_k_w_per_m_k": 0.758, "along_x_y_and_z_at_300_k_w_per_m_k": [0.77, 0.769, 0.737], "by_temperature_w_per_m_k": {"100 K": 0.391, "150 K": 0.532, "200 K": 0.635, "250 K": 0.707, "300 K": 0.758, "400 K": 0.822, "500 K": 0.857, "600 K": 0.878}}, "dielectric_response": {"method": "Perturbation theory in r²SCAN+rVV10 by our DFT code, on a shifted 2×2×2 mesh, with the ions' part from the harmonic modes at Γ. One soft mode can dominate that part in a cell.", "known_error": "These weren't themselves checked against measurements. In 356 oxide cells both constants were a median 2% above those of a method in VASP, whose static constant erred by about 25% against measured oxides. That one was 1.6 to 1.8 times too high for five of nine films with much La or Zr, and only 0.4 to 0.6 of the four highest measured constants, those of Nb₂O₅, SrTa₂O₆, LaLuO₃ and a bismuth borate.", "electronic_dielectric_constant": 4.29, "static_dielectric_constant": 19.0, "mean_born_charges_e": {"Hf": 4.77, "N": -2.92, "O": -2.44, "Si": 3.34, "Y": 3.81}}, "run_times": ["r²SCAN+rVV10 relaxation, perturbation theory with a field and Allen–Feldman sums in our DFT code (97 atoms): 751 s on 16 vCPUs (AMD EPYC)."]}